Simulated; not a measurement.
{"material": "P6/mmm TaB₂(10-11) on Pbcn V₂C(010)", "family": "joints between two conductors", "design": {"substrate": "V2C", "film": "TaB2", "fit": 1}, "method": "One abrupt interface between two stoichiometric slabs in vacuum, at 0 K, with the film strained to the substrate. Indices are on the axes of each space group's standard setting. Each crystal was relaxed beforehand in r²SCAN+rVV10 in VASP. The learned potential PET-MAD ranked its faces and endings, and with D3 chose the arrangement, and but for magnetic metals and some other magnets set the film's thinning and inner displacements and each slab's far face, which DFT holds as they are. r²SCAN+rVV10 in our DFT code (PAW, 480 eV, dipole correction) relaxed up to 6 Å on each side of the interface, and the same atoms of each slab alone, for up to three pairs of endings. The values are those of the pair with the highest work of separation less the cost of its two cuts, which is the potential's less what the bare slabs gain in DFT.", "check_against_measurements": {"summary": "The works were compared with published values for 30 pairs. The 6 pairs of solid elements, whose values rest on estimated surface energies, were 0.27 J/m² off (root mean square), but the 24 of a metal on a carbide, nitride or boride, mostly measured as liquid drops and then raised by 28% (the median by which the solid metals' calculated surface energies exceed their liquids' measured surface tensions), were 1.3 J/m² too high on average, and their differences hardly beat predicting none (1.15 against 1.26 J/m²). The work functions of 41 faces, nearly all of elements, were 0.31 eV off, and 0.11 eV too low on average. Works between other compounds, and the distance, are unchecked. About a fifth of the library was added after this comparison: most of its magnets, ordered alloys and semimetals, every crystal of over 24 atoms, and those with Pr, Nd or a noble gas.", "properties": {"work of separation": {"bar": "missed, with an error in a change of 1.18 J/m², against a bar of 0.45 and 1.44 for predicting no change", "least_change_taken_as_resolved": "1.45 J/m²"}, "contact potential": {"bar": "missed, with an error in a change of 0.41 eV, against a bar of 0.30 and 0.82 for predicting no change", "least_change_taken_as_resolved": "0.45 eV"}}}, "warnings": ["Nothing tests how far the two crystals would react in time, or whether this interface could be grown. Other faces, endings or oxygen contents can give very different values."], "substrate": {"formula": "V2C", "space_group": "Pbcn", "lattice_lengths_A": [4.504, 5.737, 4.997], "face": "(010)", "cells_in_the_ending": 1, "outer_planes_before_relaxing": "V₂C, V₂C at 1.4 Å, V₂C at 2.9 Å", "on_the_relaxed_bare_face": "each element's outermost atom lies at a depth of 0.0 Å for C and 0.0 Å for V", "bare_work_function_eV": 3.65}, "film": {"formula": "TaB2", "space_group": "P6/mmm", "lattice_lengths_A": [3.082, 3.082, 3.31], "face": "(10-11)", "cells_in_the_ending": 1, "outer_planes_before_relaxing": "B, Ta at 0.3 Å, B at 0.7 Å, B at 2.1 Å", "on_the_relaxed_bare_face": "each element's outermost atom lies at a depth of 0.0 Å for B and 0.4 Å for Ta", "note": "The lattice lengths are the unstrained crystal's, and the bare levels the strained film's.", "bare_work_function_eV": 4.52}, "fit": "5 cells of TaB₂(10-11) on 3 of V₂C(010), with [2-1-1-3] along [100], in 67.5 Å² and 180 atoms; the film is strained by +4.7% and −1.6% in the plane and −0.4% along its normal", "values": {"work_of_separation_J_per_m2": 4.03, "shortest_distance_across_A": 1.65, "contact_potential_eV": 0.87}, "standard_errors": {"work_of_separation_J_per_m2": 0.04, "contact_potential_eV": 0.06, "shortest_distance_across_A": 0.01}, "definitions": {"work_of_separation_J_per_m2": "The energy to part the interface into two relaxed slabs, with the film still strained.", "shortest_distance_across_A": "The shortest distance between an atom of the substrate and one of the film.", "contact_potential_eV": "The film's work function less the substrate's, on the bare faces that join.", "standard_errors": "Rough allowances for tied endings, a field in a slab, charge in r²SCAN's bands or a semimetal's gap on the k-mesh. They aren't statistical, and leave out the method's own error."}, "search": ["the learned potential PET-MAD, with D3's dispersion, relaxed 32 placings of 2 pairs of endings, and has a work of separation of 4.54 J/m² for this one", "V₂C ends, before relaxing and in one cell of its face, in V₂C, V₂C at 1.4 Å, V₂C at 2.9 Å", "TaB₂ ends, before relaxing and in one cell of its face, in B, Ta at 0.3 Å, B at 0.7 Å, B at 2.1 Å"], "other_endings": ["in the same DFT with V₂C ending in V₂C, V₂C at 1.5 Å, V₂C at 2.9 Å, which ranks 0.02 J/m² behind: contact potential +0.75 eV and work of separation 3.95 J/m², with a bare work function of 3.77 eV for V₂C and B–C nearest across (its joined cell's furthest atom, of V, moved 0.69 Å)", "another pair of endings ties with the first, in this ranking or in the potential's alone, so its values could have come first"], "bonding": "shortest distance across 1.65 Å (B–C, the film's atom first); contacts within 1.17 times their covalent radii and 0.7 Å of both atoms' shortest: B–C 3.0 per nm² at 1.65–1.68 Å, B–V 17.8 per nm² at 2.14–2.67 Å, Ta–C 3.0 per nm² at 2.20–2.37 Å, Ta–V 7.4 per nm² at 2.54–2.93 Å", "structure": {"cell_A": [[4.504, 0.0, 0.0], [0.0, 14.991, 0.0], [0.0, 0.0, 40.32]], "symbols": "C V V V V C C V V V V C C V V V V C C V V V V C C V V V V C C V V V V C C V V V V C C V V V V C C V V V V C C V V V V C C V V V V C C V V V V C C V V V V C C V V V V C C V V V V C B Ta B B Ta B B Ta B B Ta B B Ta B B Ta B B Ta B B Ta B B Ta B B Ta B B Ta B B Ta B B Ta B B Ta B B Ta B B Ta B B Ta B B Ta B B Ta B B Ta B B Ta B B Ta B B Ta B B Ta B B Ta B B Ta B B Ta B B Ta B B Ta B B Ta B", "substrate_atoms": 90, "positions_from_the_learned_potential_A": [[0.0, 1.25, 7.45], [1.12, 4.7, 7.58], [3.38, 2.79, 7.57], [3.28, 0.34, 8.79], [1.23, 2.15, 8.79], [0.0, 3.74, 8.87], [2.25, 1.25, 10.3], [3.42, 2.86, 10.34], [1.09, 4.63, 10.34], [1.1, 2.12, 11.68], [3.4, 0.37, 11.68], [2.25, 3.75, 11.72], [0.0, 1.25, 13.15], [1.16, 4.62, 13.19], [3.34, 2.88, 13.19], [3.34, 0.38, 14.53], [1.16, 2.12, 14.53], [0.0, 3.75, 14.58], [2.24, 1.28, 15.97], [3.41, 2.9, 16.05], [1.11, 4.62, 16.07], [1.11, 2.13, 17.38], [3.39, 0.36, 17.28], [2.27, 3.75, 17.48], [4.46, 1.26, 18.74], [1.24, 4.53, 19.02], [3.37, 2.86, 18.95], [3.16, 0.36, 19.94], [1.06, 1.84, 20.31], [0.05, 3.54, 20.42], [0.0, 6.24, 7.45], [1.12, 9.69, 7.58], [3.38, 7.79, 7.57], [3.28, 5.34, 8.79], [1.23, 7.15, 8.79], [0.0, 8.74, 8.87], [2.25, 6.24, 10.3], [3.42, 7.86, 10.34], [1.09, 9.62, 10.34], [1.1, 7.12, 11.68], [3.4, 5.37, 11.68], [2.25, 8.74, 11.72], [0.0, 6.25, 13.15], [1.16, 9.62, 13.19], [3.34, 7.87, 13.19], [3.34, 5.38, 14.53], [1.16, 7.12, 14.53], [0.0, 8.74, 14.58], [2.27, 6.25, 16.02], [3.41, 7.89, 16.09], [1.1, 9.6, 16.09], [1.11, 7.13, 17.41], [3.43, 5.37, 17.42], [2.25, 8.77, 17.52], [0.04, 6.2, 18.84], [1.19, 9.7, 19.08], [3.37, 7.9, 18.99], [3.56, 5.27, 20.27], [1.15, 7.08, 20.14], [0.04, 8.83, 20.51], [0.0, 11.24, 7.45], [1.12, 14.69, 7.58], [3.38, 12.79, 7.57], [3.28, 10.34, 8.79], [1.23, 12.14, 8.79], [0.0, 13.74, 8.87], [2.25, 11.24, 10.3], [3.42, 12.86, 10.34], [1.09, 14.62, 10.34], [1.1, 12.12, 11.68], [3.4, 10.37, 11.68], [2.25, 13.74, 11.72], [0.0, 11.24, 13.15], [1.16, 14.61, 13.19], [3.34, 12.87, 13.19], [3.34, 10.37, 14.53], [1.16, 12.11, 14.53], [0.0, 13.74, 14.58], [2.25, 11.22, 16.01], [3.4, 12.84, 16.02], [1.11, 14.62, 15.98], [1.06, 12.11, 17.36], [3.41, 10.38, 17.43], [2.24, 13.73, 17.35], [0.01, 11.3, 18.93], [1.09, 14.64, 18.71], [3.3, 12.87, 18.84], [3.27, 10.49, 20.31], [1.13, 12.47, 20.18], [4.38, 13.9, 20.14], [1.43, 0.09, 32.87], [0.19, 12.92, 32.48], [2.49, 13.79, 32.56], [3.55, 14.18, 30.85], [1.37, 0.05, 30.49], [3.66, 0.9, 30.17], [1.14, 13.3, 28.79], [3.44, 14.15, 28.45], [1.22, 0.02, 28.1], [2.29, 0.41, 26.72], [0.99, 13.27, 26.37], [3.27, 14.11, 26.01], [4.35, 14.5, 24.63], [2.13, 0.36, 24.25], [0.85, 13.2, 23.93], [1.95, 13.54, 22.41], [4.28, 14.46, 22.24], [2.04, 0.37, 21.84], [2.33, 12.08, 32.87], [1.09, 9.92, 32.48], [3.39, 10.79, 32.56], [4.45, 11.18, 30.85], [2.27, 12.04, 30.49], [0.05, 12.89, 30.17], [2.05, 10.31, 28.79], [4.34, 11.16, 28.45], [2.12, 12.01, 28.1], [3.19, 12.4, 26.72], [1.88, 10.26, 26.4], [4.17, 11.11, 26.04], [0.77, 11.52, 24.69], [3.04, 12.35, 24.29], [1.77, 10.19, 24.01], [2.85, 10.55, 22.58], [0.63, 11.38, 22.4], [2.87, 12.16, 21.81], [3.23, 9.08, 32.87], [1.99, 6.92, 32.48], [4.29, 7.79, 32.56], [0.85, 8.18, 30.85], [3.17, 9.04, 30.49], [0.95, 9.89, 30.17], [2.95, 7.31, 28.79], [0.74, 8.16, 28.45], [3.02, 9.01, 28.1], [4.09, 9.4, 26.72], [2.78, 7.26, 26.42], [0.56, 8.11, 26.07], [1.64, 8.52, 24.72], [3.95, 9.36, 24.37], [2.6, 7.24, 24.06], [3.65, 7.6, 22.71], [1.5, 8.49, 22.34], [3.79, 9.17, 21.94], [4.14, 6.08, 32.87], [2.89, 3.92, 32.48], [0.69, 4.79, 32.56], [1.75, 5.18, 30.85], [4.07, 6.04, 30.49], [1.85, 6.89, 30.17], [3.85, 4.31, 28.79], [1.64, 5.16, 28.45], [3.92, 6.01, 28.1], [0.49, 6.41, 26.72], [3.67, 4.24, 26.38], [1.45, 5.1, 26.05], [2.52, 5.52, 24.72], [0.28, 6.37, 24.37], [3.48, 4.24, 23.96], [0.02, 4.71, 22.58], [2.28, 5.59, 22.41], [0.09, 6.37, 21.96], [0.53, 3.08, 32.87], [3.79, 0.92, 32.48], [1.59, 1.79, 32.56], [2.65, 2.18, 30.85], [0.47, 3.04, 30.49], [2.75, 3.89, 30.17], [0.24, 1.31, 28.79], [2.54, 2.16, 28.45], [0.32, 3.01, 28.1], [1.39, 3.41, 26.72], [0.07, 1.27, 26.35], [2.36, 2.11, 26.0], [3.42, 2.52, 24.6], [1.2, 3.37, 24.28], [4.42, 1.25, 23.9], [1.01, 1.65, 22.53], [3.29, 2.59, 22.13], [1.07, 3.53, 21.71]], "relaxed_positions_A": [[0.0, 1.25, 7.45], [1.12, 4.7, 7.58], [3.38, 2.79, 7.57], [3.28, 0.34, 8.79], [1.23, 2.15, 8.79], [0.0, 3.74, 8.87], [2.25, 1.25, 10.3], [3.42, 2.86, 10.34], [1.09, 4.63, 10.34], [1.1, 2.12, 11.68], [3.4, 0.37, 11.68], [2.25, 3.75, 11.72], [0.0, 1.25, 13.15], [1.16, 4.62, 13.19], [3.34, 2.88, 13.19], [3.34, 0.38, 14.53], [1.16, 2.12, 14.53], [0.0, 3.75, 14.58], [2.25, 1.28, 15.98], [3.42, 2.91, 16.07], [1.1, 4.62, 16.09], [1.11, 2.14, 17.4], [3.4, 0.37, 17.29], [2.28, 3.76, 17.5], [4.45, 1.26, 18.76], [1.26, 4.5, 19.07], [3.37, 2.88, 19.0], [3.15, 0.38, 19.96], [1.06, 1.83, 20.32], [0.06, 3.56, 20.45], [0.0, 6.24, 7.45], [1.12, 9.69, 7.58], [3.38, 7.79, 7.57], [3.28, 5.34, 8.79], [1.23, 7.15, 8.79], [0.0, 8.74, 8.87], [2.25, 6.24, 10.3], [3.42, 7.86, 10.34], [1.09, 9.62, 10.34], [1.1, 7.12, 11.68], [3.4, 5.37, 11.68], [2.25, 8.74, 11.72], [0.0, 6.25, 13.15], [1.16, 9.62, 13.19], [3.34, 7.87, 13.19], [3.34, 5.38, 14.53], [1.16, 7.12, 14.53], [0.0, 8.74, 14.58], [2.27, 6.25, 16.03], [3.42, 7.89, 16.09], [1.1, 9.59, 16.1], [1.12, 7.12, 17.4], [3.46, 5.38, 17.42], [2.26, 8.76, 17.53], [0.09, 6.21, 18.87], [1.18, 9.69, 19.08], [3.41, 7.89, 18.99], [3.57, 5.32, 20.27], [1.22, 7.08, 20.17], [0.06, 8.81, 20.51], [0.0, 11.24, 7.45], [1.12, 14.69, 7.58], [3.38, 12.79, 7.57], [3.28, 10.34, 8.79], [1.23, 12.14, 8.79], [0.0, 13.74, 8.87], [2.25, 11.24, 10.3], [3.42, 12.86, 10.34], [1.09, 14.62, 10.34], [1.1, 12.12, 11.68], [3.4, 10.37, 11.68], [2.25, 13.74, 11.72], [0.0, 11.24, 13.15], [1.16, 14.61, 13.19], [3.34, 12.87, 13.19], [3.34, 10.37, 14.53], [1.16, 12.11, 14.53], [0.0, 13.74, 14.58], [2.25, 11.22, 16.02], [3.41, 12.84, 16.03], [1.1, 14.63, 15.99], [1.06, 12.1, 17.37], [3.42, 10.37, 17.43], [2.24, 13.73, 17.36], [-0.01, 11.28, 18.94], [1.07, 14.63, 18.73], [3.25, 12.85, 18.87], [3.26, 10.46, 20.33], [1.08, 12.41, 20.18], [4.35, 13.88, 20.15], [1.39, 0.11, 32.93], [0.14, 12.94, 32.53], [2.45, 13.81, 32.61], [3.51, 14.2, 30.91], [1.32, 0.07, 30.54], [3.61, 0.92, 30.22], [1.1, 13.33, 28.84], [3.4, 14.17, 28.5], [1.18, 0.04, 28.15], [2.25, 0.43, 26.78], [0.97, 13.3, 26.42], [3.24, 14.13, 26.05], [4.33, 14.51, 24.67], [2.12, 0.36, 24.29], [0.82, 13.21, 23.96], [1.93, 13.55, 22.44], [4.27, 14.47, 22.26], [2.04, 0.36, 21.87], [2.29, 12.1, 32.93], [1.04, 9.94, 32.53], [3.35, 10.81, 32.61], [4.41, 11.2, 30.91], [2.22, 12.06, 30.54], [0.01, 12.91, 30.22], [2.0, 10.33, 28.84], [4.3, 11.18, 28.5], [2.08, 12.03, 28.15], [3.15, 12.42, 26.78], [1.86, 10.29, 26.46], [4.14, 11.14, 26.09], [0.75, 11.52, 24.74], [3.02, 12.36, 24.34], [1.74, 10.2, 24.06], [2.84, 10.55, 22.59], [0.62, 11.39, 22.47], [2.86, 12.17, 21.81], [3.19, 9.1, 32.93], [1.94, 6.94, 32.53], [4.25, 7.81, 32.61], [0.81, 8.2, 30.91], [3.13, 9.06, 30.54], [0.91, 9.91, 30.22], [2.9, 7.33, 28.84], [0.69, 8.18, 28.5], [2.98, 9.03, 28.15], [4.05, 9.43, 26.78], [2.75, 7.29, 26.48], [0.53, 8.12, 26.11], [1.61, 8.53, 24.77], [3.92, 9.36, 24.43], [2.57, 7.24, 24.09], [3.61, 7.6, 22.73], [1.45, 8.48, 22.41], [3.76, 9.16, 21.95], [4.09, 6.1, 32.93], [2.85, 3.94, 32.53], [0.65, 4.81, 32.61], [1.71, 5.2, 30.91], [4.03, 6.06, 30.54], [1.81, 6.91, 30.22], [3.8, 4.33, 28.84], [1.59, 5.18, 28.5], [3.88, 6.03, 28.15], [0.45, 6.43, 26.78], [3.64, 4.27, 26.44], [1.42, 5.12, 26.09], [2.49, 5.52, 24.76], [0.25, 6.34, 24.42], [3.46, 4.23, 23.99], [0.02, 4.71, 22.6], [2.27, 5.57, 22.46], [0.1, 6.36, 22.01], [0.49, 3.1, 32.93], [3.75, 0.94, 32.53], [1.55, 1.82, 32.61], [2.61, 2.21, 30.91], [0.42, 3.06, 30.54], [2.71, 3.92, 30.22], [0.2, 1.33, 28.84], [2.5, 2.18, 28.5], [0.28, 3.04, 28.15], [1.35, 3.43, 26.78], [0.04, 1.28, 26.41], [2.33, 2.12, 26.04], [3.41, 2.53, 24.65], [1.17, 3.35, 24.32], [4.4, 1.25, 23.92], [1.01, 1.64, 22.56], [3.29, 2.55, 22.17], [1.06, 3.48, 21.76]], "largest_force_eV_per_A": 0.031}, "run_times": ["structure search with the learned potential PET-MAD and D3 (180 atoms): 362 s on 16 vCPUs (AMD EPYC).", "r²SCAN+rVV10 relaxation of a slab in our DFT code, 5 runs (90 to 180 atoms): 96 to 717 s each on 16 vCPUs (Intel Xeon).", "r²SCAN+rVV10 single point of a slab in our DFT code, 5 runs (90 to 180 atoms): 73 to 347 s each on 16 vCPUs (Intel Xeon)."]}